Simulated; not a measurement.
{"series": "O in place of the As on the dangling bonds in a stack of Al₂O₃ on In₀.₅Ga₀.₅As(110)", "what_changes": "the site", "about": "These values are gathered from the members' own records, and the series may have further members that aren't given here. A pair of members is compared in the methods that have both. The methods disagree on it if two put it in opposite orders, each by more than any stated margin, and it's otherwise too close to tell if one is within that margin. Signs are counted likewise. A percentage is null where the mean size is within the margin. Agreement between methods doesn't show that they're right.", "quantities": [{"quantity": "the energy that passivation takes up, in eV, with atoms exchanged with their elements and the Fermi level at mid-gap in In₀.₅Ga₀.₅As", "methods_and_checks": ["Plane-wave PAW DFT, with waves that fade out about a cutoff of 510 eV and end at 561, the one k-point (¼, ¼, ¼) and 0.01 eV of Gaussian smearing. The meta-GGA r²SCAN and the screened hybrid HSE06 each relaxed all the atoms, at a fixed lattice. The learned potential PET-MAD proposed the forms. Each defect is in its lowest held charge, and a group such as OH is whole unless a note says otherwise. A layer's band edges are calculated apart, in the same functional on a k-mesh, and lined up by the potential at its inner atoms. They are the bulk material's, and lack a thin layer's confinement, though a monolayer's are those of the lone sheet. A crystal's have r²SCAN's shift from spin–orbit coupling, which nothing else has, and a glass's lie in the tails of its bands. Against 10 measured activation energies of H₂'s reaction with dangling bonds and of the H's loss, with zero-point terms, HSE06 was 0.35 eV off on average (16% of their size). That missed our marks, but beat predicting no change between like cases. The others' mean misses were: HISS 0.36 eV (17%), r²SCAN 0.39 eV (18%). At the Si and Ge of a channel, its barriers counted from H₂ in the gas were on average 0.33 eV too low (21%), and its energies to free an H atom 0.48 eV too high (18%). Some of the measured barriers count from H₂ dissolved in the oxide, which could move that first error by 0.1 eV (6%) either way. Those are all in Si, SiGe, SiC or SiO₂, and no other material's, passivant's or step's energy was checked. r²SCAN's anharmonic X–H stretches were on average 2.6% from 12 measured ones, some of them on free surfaces. That failed our check, as it did no better between like cases than predicting no change. Against 10 measured levels of dangling bonds at Si and SiC under SiO₂, HSE06 was 0.58 eV off on average (28% of the gap). That failed our check, as it did no better between like cases than predicting no change. On Si its +1/0 levels were on average 0.31 eV too low (28%), and its 0/−1 levels 0.13 eV too high (12%). On SiC those of a C adatom over a second-layer C, which may not be the measured centre, were 2.01 eV too high (62%). Against 46 measured levels of main-group defects in bulk crystals, placed in the middle of such stacks' channels, HSE06 gave a value for 43, and was 0.13 eV off on average (7% of the gap). That missed our marks, but beat predicting no change between like cases. Against 24 measured levels of transition metals placed likewise, HSE06 was 0.18 eV off on average (13% of the gap). That passed our check. Against 9 measured levels in insulators, which are less surely assigned, HSE06 gave a value for 7, and was 0.54 eV off on average (8% of the insulator's calculated gap), mostly too low. That missed our marks, but beat predicting no change between like cases. Against 36 measured valence offsets at insulators, HSE06 was 0.73 eV off on average (36% of their size), mostly too low. That missed our marks, but beat predicting no change between like cases. HSE06's isotropic hyperfine couplings were a median of 22% from 9 measured ones. That missed our marks, but beat predicting no change between like cases. For Al₂O₃ on In₀.₅Ga₀.₅As(110), the HSE06 barrier for holes from In₀.₅Ga₀.₅As into amorphous Al₂O₃, as a mean over its interfaces, is 1.04 eV (39%) over one laboratory's measurement. For Al₂O₃ on In₀.₅Ga₀.₅As(110), the HSE06 barrier for electrons from the valence edge of In₀.₅Ga₀.₅As into amorphous Al₂O₃, as a mean over its interfaces, is 1.63 eV (48%) under the median of 2 laboratories' measurements. On Al₂O₃ on In₀.₅Ga₀.₅As(110): Its faces' As was allowed to bond to the film's metal but not to O, which sets a large dipole. Six As and two Ga atoms there are threefold. In HSE06 the film's bands, and probably its defects' levels with them, lie 1.5 eV lower against the channel than on a cation-terminated (001) face, and the barrier for electrons is 1.2 eV in place of 2.8. Measured barriers are nearer the latter."], "members": [{"member": "a dangling bond on As, backed by two Ga and one In, at H112, 0.6 Å into the In₀.₅Ga₀.₅As from interface 1, the upper (110) face of In₀.₅Ga₀.₅As under Al₂O₃", "note": "At mid-gap HSE06 has the charge −1 when bare, and 0 with the passivant. Bare: In HSE06's charge 0 and −1 every held start rebonded, so that the defect left the site at which it was made, or spread into the glass.", "HSE06": -1.42, "HISS": -1.47, "r²SCAN": -1.41}, {"member": "a dangling bond on As, backed by two Ga and one In, at H120, 1.0 Å into the In₀.₅Ga₀.₅As from interface 2, the lower (110) face of In₀.₅Ga₀.₅As under Al₂O₃", "note": "At mid-gap HSE06 has the charge −1 when bare, and 0 with the passivant. With the passivant: In HSE06's charge −2 every held start rebonded, so that the defect left the site at which it was made, or spread into the glass. A level to a charge that stayed includes that rearrangement, which needn't be undone when the carrier returns. With the passivant: In charge −2 the atoms ended in different forms in HSE06 and r²SCAN, so part of their difference is one of structure. With the passivant: In HSE06's charge 0 the stack has rebonded well beyond the defect, and an atom over 5 Å away has moved by over 1 Å. Its energy and levels include that rearrangement. "}]}]}